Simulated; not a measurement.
{"formula": "Sr2Ag3GaAl4", "space_group": "P-4m2", "property": "plasma frequency and Fermi velocity", "method": {"name": "r²SCAN", "program": "The DFT code and BoltzTraP2 26.3.1", "known_error": "In our tests on 28 metals, its plasma frequencies missed the measured ones by 13% in the median and were mostly too high, most of all in the magnets Fe and FeSn, at 1.7 and 2.6 times the measured."}, "notes": ["BoltzTraP2 interpolated the bands from 594 irreducible k-points. The sums over the Fermi surface are at 300 K, without spin–orbit coupling. The plasma frequency is Drude's, unscreened. All electrons are taken to have one mean free path λ, which isn't calculated. Correlations that make electrons heavier are left out."], "values": {"plasma_frequency_eV": 5.13, "rms_fermi_velocity_1e5_m_per_s": 7.19, "resistivity_times_mean_free_path_1e-16_ohm_m2": 13.8, "lowest_plasma_frequency_eV": 3.91, "highest_plasma_frequency_eV": 5.65, "resistivity_times_mean_free_path_along_best_axis_1e-16_ohm_m2": 11.3, "resistivity_times_mean_free_path_along_worst_axis_1e-16_ohm_m2": 24.8}, "structure": {"cell": {"a": 4.425, "c": 11.111}, "sites": [["Sr", "2g", 0, 0.5, 0.248], ["Ag", "1a", 0, 0, 0], ["Ag", "2g", 0, 0.5, 0.6321], ["Ga", "1b", 0.5, 0.5, 0], ["Al", "1c", 0.5, 0.5, 0.5], ["Al", "1d", 0, 0, 0.5], ["Al", "2g", 0, 0.5, 0.8688]], "relaxed_in": "r²SCAN", "starting_structure": "a calculated one from the Alexandria database"}, "ground_state": {"method": "r²SCAN", "program": "dft", "energy_above_hull_meV_per_atom": 52, "magnetic_order": "none"}, "notes_on_the_results": {"notes": ["The plasma frequency is 5.65 eV in the ab plane and 3.91 along c, with a root mean square of 5.13. On their own k-mesh, these sums have 0.42 states per eV and atom at the Fermi level.", "The resistivity times λ is 11.3 × 10⁻¹⁶ Ω m² in the ab plane and 24.8 along c, with a harmonic mean of 13.8."]}, "run_times": {"this_property": ["r²SCAN single point with band energies (10 atoms, 196 k-points, bands at 50 k-points): 23 s on 4 vCPUs (AMD EPYC).", "r²SCAN single point with band energies, 6 runs (10 atoms, 196 k-points): from 9 s (bands at 105 k-points) to 21 s (bands at 594 k-points) on 16 vCPUs (AMD EPYC), summing to 1.7 min.", "BoltzTraP2, band interpolation and Boltzmann transport, 4 runs (10 atoms, 6 bands): from 7 s (50 irreducible k-points) to 15 s (594 irreducible k-points) on 4 vCPUs (AMD EPYC), summing to 38 s.", "Together these used 31 vCPU-minutes."]}}